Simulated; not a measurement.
{"formula": "HfZrTiNiPd3As4", "space_group": "Pm", "property": "orbital make-up of the electronic states", "method": {"name": "r²SCAN, with Löwdin's projections of the states", "program": "our DFT code", "known_error": "In our tests on 61 crystals, our DFT code and VASP agreed within 0.05 eV on a centre and 1 point on a share nine times in ten, but another choice of orbitals often changes a share by 10 to 60% of itself, and typically moves a centre by 0.1 eV, or by 0.3 for an early metal's d and 0.7 for a metal's p."}, "notes": ["Our DFT code projects the states on free atoms' orbitals, made orthogonal by Löwdin's method, and our own script averages over energy, so counts and shares are approximate.", "A shell's centre is the mean energy of the middle 80% of its filled states, over all its element's atoms, and its marks are the means around their 10% and 90% points. Its count includes its share of the bonds, so a formally empty shell has one too.", "Energies are from the Fermi level, and states are counted down to −12 eV, or −17 for Hf 5d, Zr 4d, Ti 3d, As 4s and As 4p. A shell may have gaps between its marks, so its centre is a mean and needn't be a level. Weight in a distant band can pull a mark far out, and the centre too.", "Densities of states are of both spins, and are converged to about 5%, except beside narrow peaks and in dips. Those at the Fermi level are averaged over about 0.1 eV, so beside a steep edge they take in its tail.", "The rest of the states lies in shells that aren't named, such as most elements' outer s, or in no orbital, as between the atoms. Most metals' empty p shells aren't projected on, so their neighbours' counts and shares take in part of that weight.", "These states are calculated without spin–orbit coupling, which would split Hf 5d."], "structure": {"cell": {"a": 6.451, "b": 3.821, "c": 7.612, "beta": 91.79}, "sites": [["Hf", "1a", 0, 0, 0], ["Zr", "1b", 0.0793, 0.5, 0.3772], ["Ti", "1a", 0.5052, 0, 0.8795], ["Ni", "1b", 0.6925, 0.5, 0.1271], ["Pd", "1a", 0.3997, 0, 0.2604], ["Pd", "1a", 0.8976, 0, 0.624], ["Pd", "1b", 0.1775, 0.5, 0.7506], ["As", "1a", 0.3281, 0, 0.5777], ["As", "1a", 0.7864, 0, 0.301], ["As", "1b", 0.3059, 0.5, 0.0621], ["As", "1b", 0.7626, 0.5, 0.8187]], "relaxed_in": "r²SCAN", "starting_structure": "a calculated one from the Open Quantum Materials Database"}, "values": {"filled_shells": {"Hf 5d": {"electrons_per_atom": 3.1, "centre_eV": -3.2, "lower_mark_eV": null, "upper_mark_eV": -0.7}, "Zr 4d": {"electrons_per_atom": 3.0, "centre_eV": -2.96, "lower_mark_eV": -7.4, "upper_mark_eV": -0.7}, "Ti 3d": {"electrons_per_atom": 2.9, "centre_eV": -2.27, "lower_mark_eV": -6.2, "upper_mark_eV": -0.6}, "Ni 3d": {"electrons_per_atom": 8.9, "centre_eV": -2.1, "lower_mark_eV": -3.8, "upper_mark_eV": -0.9}, "Pd 4d": {"electrons_per_atom": 9.2, "centre_eV": -3.73, "lower_mark_eV": -5.6, "upper_mark_eV": -1.7}, "As 4s": {"electrons_per_atom": 1.6, "centre_eV": -12.07, "lower_mark_eV": -13.0, "upper_mark_eV": -7.4}, "As 4p": {"electrons_per_atom": 3.8, "centre_eV": -4.19, "lower_mark_eV": -6.4, "upper_mark_eV": -1.2}}, "states_at_the_fermi_level_per_eV_per_atom": 0.097, "mean_states_per_eV_per_atom_in_ranges_from_the_fermi_level": {"−1.5 to 0 eV": 0.59, "−0.3 to 0 eV": 0.14, "0 to 0.3 eV": 0.22, "0 to 1.5 eV": 0.59}, "shares_at_the_fermi_level_percent": {"Ti 3d": 22, "As 4p": 21, "Pd 4d": 16, "Zr 4d": 13, "Hf 5d": 12, "Ni 3d": 10, "As 4s": 1, "the rest": 4}, "states_at_the_fermi_level_per_eV_per_atom_of_its_element": {"Hf 5d": 0.12, "Zr 4d": 0.14, "Ti 3d": 0.24, "Ni 3d": 0.1, "Pd 4d": 0.058, "As 4s": 0.003, "As 4p": 0.057}}, "ground_state": {"method": "r²SCAN", "program": "our DFT code", "energy_above_hull_meV_per_atom": 19, "magnetic_order": "none"}, "notes_on_the_results": {"notes": ["Part of Hf 5d lies far down, among the s bands, which pull its lower mark down to −8.5 eV, so that isn't given as a value.", "Within 1.5 eV of the Fermi level the density of states, per eV and atom and averaged over about 0.1 eV, is highest (0.93) at +1.35 eV. Within 1.5 eV of the Fermi level it is lowest (0.093) at −0.05 eV."]}, "run_times": {"this_property": ["Our DFT code, r²SCAN single point with density of states (11 atoms, 270 k-points, 1,530-point k-mesh for the density of states): 2.5 min on 16 vCPUs (Intel Xeon)."]}}